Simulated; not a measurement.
{"formula": "CdZnGe2P4", "space_group": "I-4", "property": "point defect", "of": {"defect": "Tm on Cd's site"}, "method": {"name": "r²SCAN supercell at one k-point, searched from several starting structures in PBEsol, corrected for its size, and set against HSE06's band edges, with the 4f electrons of Tm held in the core, as many as Tm³⁺ has", "program": "VASP 6.6.1, with our DFT code for the band edges and the permittivity, and pydefect 0.10.1 for the correction", "known_error": "This sort of defect wasn't checked systematically, but donors' levels deeper than 0.1 eV were 0.4 eV from measured ones on average, and anion vacancies' 0.6 eV; any level at which the 4f shell of Tm gains or loses an electron is missing, and so is any charge that needs one; formation energies were 0.5 eV off for Schottky and Frenkel pairs, nearly all in halides, and a like calculation of neutral oxygen vacancies was 0.8 eV off."}, "notes": ["Charges from +1 to −3 were calculated, in a supercell of 48 atoms whose images lie 10.4 Å apart. There, at one mean-value k-point, away from Γ, VASP relaxed 17 defect structures with PBEsol, and then, with r²SCAN, the best at each charge that the defect held. A relaxation stops, often at its first step in the second functional, once it is predicted to gain under 4 meV more in the first or 8 meV in the second, and that gain is counted. One that runs out of steps may have up to 50 meV left. The size correction (after Kumagai and Oba) uses a static permittivity of 12.8 to 12.9 by axis.", "The 4f electrons of Tm are held in the core, so any band edge, level or trapping that they would bring is left out.", "Only the nearest neighbours are listed, so longer bonds may be left out.", "The remaining notes are on the crystal's structure and ground state.", "The gap in r²SCAN is typically 20 to 30% too narrow, by our tests."], "values": {"host_band_gap_eV": 1.84, "stable_charges": [1, 0], "transition_levels": [{"charges": "+1/0", "above_valence_band_eV": 1.69, "below_conduction_band_eV": 0.16}], "formation_energy_with_fermi_level_at_valence_band_top_eV": {"+1": 1.06, "0": 2.75, "-1": 4.69, "-2": 6.71, "-3": 8.8}, "formation_energy_with_fermi_level_in_mid_gap_eV": 1.98, "growth_for_these_energies": {"favours_the_defect": "most", "chemical_potentials_from_elements_at_0_K_eV": {"Tm": -3.69, "Cd": -0.59}, "in_equilibrium_with": ["the phases into which the crystal would decompose, in its place", "solid CdGeP₂ from the Materials Project", "solid GeP from the Materials Project", "solid TmP from the Materials Project"]}, "unpaired_electrons_outside_4f_shells": {"+1": 0, "0": 1}, "capture_of_a_carrier": {"charge_before": 0, "captures": "hole", "zero_phonon_line_eV": 1.69, "relaxation_energy_eV": 0.13, "mean_phonon_energy_meV": 28, "huang_rhys_factor": 4.6, "classical_barrier_to_nonradiative_capture_eV": 4.67, "emission_peak_if_radiative_eV": 1.56, "emission_width_at_300_K_eV": 0.2}}, "structure": {"cell": {"a": 5.594, "c": 10.817}, "sites": [["Cd", "2a", 0, 0, 0], ["Zn", "2c", 0, 0.5, 0.25], ["Ge", "2b", 0, 0, 0.5], ["Ge", "2d", 0, 0.5, 0.75], ["P", "8g", 0.2311, 0.2379, 0.6302]], "relaxed_in": "r²SCAN", "starting_structure": "a calculated one from the Open Quantum Materials Database"}, "ground_state": {"method": "r²SCAN", "program": "our DFT code", "energy_above_hull_meV_per_atom": 12, "magnetic_order": "none"}, "notes_on_the_results": {"notes": ["Aligned by the mean electrostatic potential, HSE06's valence-band top lies 0.27 eV below r²SCAN's, and its conduction-band bottom 0.19 eV above r²SCAN's, whose gap is 1.38 eV with the supercell's settings. Unless it is said below, a deep level stays put while those edges move, so its depth changes by that edge's shift.", "No negative state was found to be stable in the gap (though the crossing (0/−1) lies only 0.09 eV inside the conduction band).", "At a charge of +1, it has 4 P at 2.62 Å, where Cd had 4 P at 2.53 Å. At a charge of 0, with one unpaired electron and 40% of the atoms' spin on one Tm, it has 4 P at 2.61 Å, where Cd had 4 P at 2.53 Å.", "At a charge of −1 it or the atoms near it can rearrange, but the best such structure that was found misses being stable by 0.09 eV where it comes nearest: it has 4 P at 2.59 to 2.82 Å and 1 Ge at 2.97 Å, where Cd had 4 P at 2.53 Å, and lies 0.8 Å off the site.", "These energies put the crystal 12 meV per atom above its competing phases of other formulas, which is within the functional's error, so it is taken as level with them, which narrows the chemical potentials' range or fixes them.", "At a charge of 0 the defect can capture a hole from the valence-band top, which frees 1.69 eV. The atoms then move, by 3.2 amu^½ Å in mass-weighted distance, and give 0.13 eV to phonons, so the emission peaks at 1.56 eV. Of that relaxation, 0.03 eV is the correction for the cell's size, mostly for the ions' polarisation beyond it. The motion and its forces are only those within the cell. By the forces that set off that motion, the phonons' mean energy is 28 meV, and so the Huang–Rhys factor is 4.6. That makes the band 0.14 eV wide at half its height in the cold, and 0.20 eV at 300 K. The two states' parabolas cross 4.7 eV up, which is the classical barrier to capture without light. Any error in HSE06's gap passes into these energies. Stiff modes rule the phonons' mean energy, so the Huang–Rhys factor is a lower bound. This isn't the light of a transition within Tm's own d or f shells, which wasn't calculated. In our tests in GaN, this method's emission peaks were 0.15 to 0.9 eV too low."]}, "run_times": {"this_property": ["Our DFT code, r²SCAN single point (8 atoms, 4×4×4 k-mesh): 5 s on 4 vCPUs (Intel Xeon 6975P-C).", "Our DFT code, HSE06 single point with band energies (8 atoms, 5×5×5 k-mesh, bands at 2 k-points): 71 s on 16 vCPUs (AMD EPYC).", "Our DFT code, r²SCAN single point with band energies (8 atoms, 128 k-points, bands at 4 k-points): 6 s on 4 vCPUs (AMD EPYC).", "Our DFT code, r²SCAN DFPT Γ-point phonons, permittivity and Born charges with their ground state (8 atoms, 128 k-points, 9×9×9 k-mesh for the density and further k-points of its own for the field's response): 1.7 min on 16 vCPUs (AMD EPYC).", "pydefect, finite-size charge corrections, 21 runs: 2 to 4 s each on 4 vCPUs (AMD EPYC), summing to 64 s.", "Its runs, timed or not, include those on the perfect crystal, and any on an element, but not those behind its hull of competing phases."]}}